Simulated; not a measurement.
{"series": "Loss of NMe3 from In(NMe3)Z3 as a neutral molecule, in the gas", "what_changes": "the ligand Z, which stays", "about": "These values are gathered from the members' own records, and the series may have further members that aren't given here. A pair of members is compared in the methods that have both. The methods disagree on it if two put it in opposite orders, each by more than any stated margin, and it's otherwise too close to tell if one is within that margin. Signs are counted likewise. A percentage is null where the mean size is within the margin. Agreement between methods doesn't show that they're right.", "quantities": [{"quantity": "the reaction's enthalpy at 298 K, in kJ/mol", "methods_and_checks": ["Single points, in Gaussian bases, on PBE0-D3(BJ) structures, with shared vibrational and spin–orbit terms. CCSD(T) is in a triple-zeta basis, with MP2's correction to quadruple zeta. A member may never have been made. The check that follows covers only the members that are marked as within it. On 25 measured binding enthalpies of neutral ligands (mostly CO on transition metals, and amines and ethers on group 13), ωB97M-V is off by a mean of 13 kJ/mol (12%), and misses the marks that were set beforehand."], "members": [{"member": "InH3(NMe3) (Z = H)", "note": "It's within the check.", "ωB97M-V": 90.7, "PBE0-D3(BJ)": 86.9, "r²SCAN-D4": 91.5, "ωB97M(2)": 94.7, "CCSD(T)": 95.4}, {"member": "InMe3(NMe3) (Z = Me)", "note": "It's within the check.", "ωB97M-V": 81.9, "PBE0-D3(BJ)": 75.2, "r²SCAN-D4": 79.2, "ωB97M(2)": 83.9, "CCSD(T)": 86.3}, {"member": "InF3(NMe3) (Z = F)", "note": "It's within the check.", "ωB97M-V": 163.5, "PBE0-D3(BJ)": 157.1, "r²SCAN-D4": 162.3, "ωB97M(2)": 167.4, "CCSD(T)": 170.6}, {"member": "InCl3(NMe3) (Z = Cl)", "note": "It's within the check.", "ωB97M-V": 151.2, "PBE0-D3(BJ)": 144.6, "r²SCAN-D4": 147.2, "ωB97M(2)": 155.2, "CCSD(T)": 156.0}, {"member": "InBr3(NMe3) (Z = Br)", "note": "It's within the check.", "ωB97M-V": 143.0, "PBE0-D3(BJ)": 136.6, "r²SCAN-D4": 137.0, "ωB97M(2)": 147.2, "CCSD(T)": 150.0}], "agreement": {"margin": 4.0, "all methods": {"on_each_member's_sign": {"agree": 5, "disagree": 0}, "on_each_pair's_order": {"agree": 10, "disagree": 0}}, "PBE0-D3(BJ) against ωB97M-V": {"on_each_member's_sign": {"agree": 5, "disagree": 0}, "on_each_pair's_order": {"agree": 10, "disagree": 0}, "mean_difference": -5.98, "mean_absolute_difference_as_percent_of_the_mean_size": 4.7, "mean_absolute_difference_in_changes_between_members_as_percent_of_their_mean_size": 2.7}, "r²SCAN-D4 against ωB97M-V": {"on_each_member's_sign": {"agree": 5, "disagree": 0}, "on_each_pair's_order": {"agree": 10, "disagree": 0}, "mean_difference": -2.62, "mean_absolute_difference_as_percent_of_the_mean_size": 2.3, "mean_absolute_difference_in_changes_between_members_as_percent_of_their_mean_size": 7.3}, "ωB97M(2) against ωB97M-V": {"on_each_member's_sign": {"agree": 5, "disagree": 0}, "on_each_pair's_order": {"agree": 10, "disagree": 0}, "mean_difference": 3.62, "mean_absolute_difference_as_percent_of_the_mean_size": 2.9, "mean_absolute_difference_in_changes_between_members_as_percent_of_their_mean_size": 2.0}, "CCSD(T) against ωB97M-V": {"on_each_member's_sign": {"agree": 5, "disagree": 0}, "on_each_pair's_order": {"agree": 10, "disagree": 0}, "mean_difference": 5.6, "mean_absolute_difference_as_percent_of_the_mean_size": 4.4, "mean_absolute_difference_in_changes_between_members_as_percent_of_their_mean_size": 3.4}}}, {"quantity": "the length of the bond that breaks, in Å", "methods_and_checks": ["Relaxed in PBE0-D3(BJ), in the DFT code. On 33 measured gas-phase bond lengths, PBE0-D3(BJ) is off by a mean of 0.009 Å (0.5%), and passes the marks that were set beforehand."], "members": [{"member": "InH3(NMe3) (Z = H)", "PBE0-D3(BJ)": 2.382}, {"member": "InMe3(NMe3) (Z = Me)", "PBE0-D3(BJ)": 2.434}, {"member": "InF3(NMe3) (Z = F)", "PBE0-D3(BJ)": 2.253}, {"member": "InCl3(NMe3) (Z = Cl)", "PBE0-D3(BJ)": 2.278}, {"member": "InBr3(NMe3) (Z = Br)", "PBE0-D3(BJ)": 2.292}]}]}